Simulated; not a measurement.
{"formula": "Rb3LaDy2Te6", "space_group": "C2/m", "property": "Bader charges", "method": {"name": "r²SCAN+rVV10, with Bader's analysis of the density", "program": "our DFT code", "known_error": "In our tests on ten compounds of lanthanides with 4f in the core, our DFT code's charge on the lanthanide was 0.03 to 0.08 e higher than VASP's, and no other element's differed by more."}, "notes": ["A Bader charge is not an oxidation state: in a salt it's usually smaller, and in an alloy it also counts how the atoms share the space.", "Our own script averages the atoms' charges, and gives any maximum of the density on a bond between two like atoms of a non-metal or metalloid to those atoms.", "The values leave out spin–orbit coupling.", "The remaining notes are on the crystal's structure and ground state.", "Dy is calculated as trivalent, with its 4f electrons held in the core, so their moment and levels are left out. Its PAW file is pslibrary's, regenerated with an added f projector that was set by agreement with VASP.", "The ground state leaves out spin–orbit coupling, which may narrow its gap.", "The gap in r²SCAN+rVV10 is typically 20 to 30% too narrow, by our tests."], "values": {"mean_charges_e": {"Rb": 0.78, "La": 1.76, "Dy": 1.8, "Te": -1.28}, "mean_basin_volumes_Å3": {"Rb": 29.8, "La": 23.6, "Dy": 18.2, "Te": 50.8}}, "structure": {"cell": {"a": 7.889, "b": 13.666, "c": 8.833, "beta": 107.35}, "sites": [["Rb", "2a", 0, 0, 0], ["Rb", "4g", 0, 0.337, 0], ["La", "2d", 0, 0.5, 0.5], ["Dy", "4h", 0, 0.1672, 0.5], ["Te", "4i", 0.2225, 0, 0.7031], ["Te", "8j", 0.2409, 0.3275, 0.7047]], "relaxed_in": "r²SCAN+rVV10", "starting_structure": "a calculated one from the Alexandria database"}, "ground_state": {"method": "r²SCAN+rVV10", "program": "our DFT code", "energy_above_hull_meV_per_atom": 4, "magnetic_order_without_4f_moments": "none"}, "run_times": {"this_property": ["Our DFT code, r²SCAN+rVV10 single point with Bader charges (12 atoms, 100 k-points): 15 s on 16 vCPUs (Intel Xeon)."]}}